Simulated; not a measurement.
{"formula": "MnNiP4", "space_group": "P2/m", "property": "relaxed structure and formation energy", "method": {"name": "r²SCAN", "program": "dft", "known_error": "On compounds other than oxides and halides in our tests, it missed measured formation enthalpies by 0.06 eV per atom and volumes by 1.6% on average. Its competing phases and elements may have used any of our builds. Put on one zero, their energies agreed within 0.13 meV per atom in nine of ten, but about one magnetic run in fifty ended in another state."}, "notes": ["A learned potential took the relaxation's first steps, and DFT finished it. No distortion of lower symmetry was looked for, except any that an order of spins or orbitals brings, so the crystal may be unstable against one.", "The hull is built from a list of measured and predicted phases of these elements, in the same method. Most of those were relaxed by a learned potential and then loosely by DFT, which in a few left the potential's cell as it was.", "In our tests the cohesive energies of 22 transition metals missed by 0.4 eV per atom on average, and a compound carries its elements' errors in proportion.", "The states at the Fermi level are averaged over about 0.1 eV.", "A label such as P1 counts that element's sites, in the structure's order.", "Our list of phases has no other structure of this formula, so none was compared."], "values": {"formation_energy_eV_per_atom": -0.424, "energy_above_hull_meV_per_atom": 15, "cohesive_energy_eV_per_atom": 3.99, "band_gap_eV": 0.0, "states_at_fermi_level_per_eV_per_atom": 0.1, "unenhanced_sommerfeld_coefficient_mJ_per_K2_per_mol_of_atoms": 0.24, "density_g_per_cm3": 5.02, "volume_Å3_per_atom": 13.11, "magnetic_order": "none", "dimensions_of_bonding": 3, "is_polar": false, "nearest_neighbours_Å": {"Mn–P": 2.22, "P–P": 2.22, "Ni–P": 2.29}, "neighbours": {"Mn": "6 P (2 at 2.22 and 4 at 2.24 Å) and 2 Mn at 2.84 Å [MnP₆ octahedron, angles 79 to 101°]", "Ni": "6 P (4 at 2.29 and 2 at 2.30 Å) [NiP₆ octahedron, angles 77 to 103°]", "P1": "1 Mn at 2.22 Å, 1 P at 2.24 Å and 2 Ni at 2.29 Å", "P2": "1 P at 2.22 Å, 2 Mn at 2.24 Å and 1 Ni at 2.30 Å"}, "shortest_distances_of_other_pairs_Å": {"Ni–Ni": 2.84, "Mn–Ni": 4.0}, "lowest_mixture_of_other_formulas": [{"formula": "NiP2", "space_group": "Pnnm", "share_of_atoms": 0.5, "formation_energy_eV_per_atom": -0.436, "structure_is_by_analogy": true}, {"formula": "MnP4", "space_group": "P-1", "share_of_atoms": 0.278, "formation_energy_eV_per_atom": -0.348, "structure_is_from": "the Materials Project"}, {"formula": "MnP", "space_group": "Pnma", "share_of_atoms": 0.222, "formation_energy_eV_per_atom": -0.558, "structure_is_from": "the Materials Project"}], "energy_above_that_mixture_meV_per_atom": 15}, "structure": {"cell": {"a": 4.907, "b": 2.84, "c": 5.644, "beta": 89.92}, "sites": [["Mn", "1a", 0, 0, 0], ["Ni", "1h", 0.5, 0.5, 0.5], ["P", "2m", 0.1682, 0, 0.6341], ["P", "2n", 0.3237, 0.5, 0.1235]], "relaxed_in": "r²SCAN", "before_relaxation": {"source": "a guess, made by putting other elements into another crystal's structure, and relaxing or resizing it with learned potentials", "space_group": "P2/m", "cell": {"a": 4.942, "b": 2.806, "c": 5.678, "beta": 90.19}, "sites": [["Mn", "1a", 0, 0, 0], ["Ni", "1h", 0.5, 0.5, 0.5], ["P", "2m", 0.1671, 0, 0.6331], ["P", "2n", 0.3251, 0.5, 0.1224]]}}, "notes_on_the_results": {"notes": ["Through its 6 P, Mn shares edges with 2 Mn, and corners with 8 Ni. Through its 6 P, Ni shares edges with 2 Ni, and corners with 8 Mn.", "The formation energy is relative to antiferromagnetic δ-Mn (lower in r²SCAN than its usual form), ferromagnetic fcc Ni and black P (measured enthalpies usually start from red P or else from white P, which lies higher).", "The NiP₂ in the mixture lies 20 meV per atom below a measured form, which is in space group C2/c (COD 1526196).", "The relaxed crystal is itself among the listed phases, one built by analogy with a form of MnNiAs₄.", "This is the lowest state found from 14 collinear starts. With the two compared states relaxed and with the full k-points, this state lies 163 meV per Mn below parallel spins."]}, "run_times": {"relaxation_and_ground_state": ["The learned potential PET-OMat, first guess at the structure, which DFT may not use (6 atoms): 12 s on 4 vCPUs (AMD EPYC).", "r²SCAN single point, 10 runs (6 atoms): from 7 s (540 k-points, light settings) to 20 s (540 k-points, spin-polarised, light settings) on 4 vCPUs (AMD EPYC), summing to 2.0 min.", "r²SCAN single point, 12 runs (spin-polarised): from 9 s (12 atoms, 288 k-points, light settings) to 29 s (24 atoms, 144 k-points, light settings) on 16 vCPUs (AMD EPYC), summing to 2.5 min.", "r²SCAN relaxation, 5 runs: from 11 s (6 atoms, 480 k-points, 7 steps) to 34 s (12 atoms, 240 k-points, spin-polarised, 11 steps) on 16 vCPUs (AMD EPYC), summing to 1.7 min.", "r²SCAN single point, 3 runs (6 atoms, spin-polarised, light settings): from 37 s (480 k-points) to 47 s (504 k-points) on 4 vCPUs (AMD EPYC), summing to 2.1 min.", "r²SCAN single point with band energies (6 atoms, 540 k-points, bands at 712 k-points): 9 s on 16 vCPUs (AMD EPYC).", "Together these used 87 vCPU-minutes."]}}